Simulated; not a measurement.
{"formula": "BaInSn4", "space_group": "F-43m", "property": "optical response and colour of a metal", "method": {"name": "r²SCAN", "program": "dft", "known_error": "In our tests on 21 metals, its reflectance near 633 nm missed the measured one by 4 percentage points in the median, but by 19 to 28 in copper, TiN and AuAl₂, and in an earlier test by 38 in VN."}, "notes": ["The spectrum is that of independent particles, without local fields or spin–orbit coupling. The free electrons' damping isn't calculated, but taken as 0.1 eV. The transitions between bands are smeared by 0.1 eV, and their lifetimes, which would smooth peaks and dips, are left out.", "A reflectance is a flat surface's at normal incidence, and the colour is that of its mirror reflection in daylight. They and ε are means over polarisations. The film is free-standing and has that mean ε, and the sunlight is AM1.5G. The sphere is far smaller than the wavelength, and a value for a range is a mean over photon energy.", "The lowest plasmon is taken as the first energy at which ε₁ rises through zero with an ε₂ under 2, or under 5 if that zero is sharp. The strongest peak of energy loss can lie far higher. Over 8 eV ε₁ often grazes zero, so the plasmon can be many eV wide, and another zero could have counted. Its energy hasn't been tested against measurement.", "The remaining notes are on the crystal's structure and ground state.", "r²SCAN puts grey tin, the reference for Sn, about 0.1 eV per atom too far below white tin, the metal (against the real difference in Mehl et al., arXiv:2010.07168). So a metal's formation energy can be about 0.1 eV too high for each Sn atom, as our fit to measured intermetallics also finds, with a wide scatter. That changes its energy above the hull only where elemental Sn is a competing phase."], "values": {"unscreened_plasma_energy_of_free_electrons_eV": 3.63, "lowest_plasmon_eV": 11.92, "interband_onset_eV": null, "reflectance_percent": {"450 nm": 76, "550 nm": 73, "633 nm": 76, "650 nm": 75}, "permittivity_at_633_nm": {"ε1": -21, "ε2": 23}, "interband_ε2": {"0.5 eV": 177, "0.75 eV": 147, "1 eV": 66, "1.25 eV": 55, "1.5 eV": 36, "2 eV": 22, "3 eV": 9.7, "5 eV": 3.3}, "plasmonic_quality_−ε1/ε2_at_633_nm": 0.92, "colour_CIELAB": {"L*": 89, "a*": 2, "b*": -1, "C*": 2}, "sunlight_absorbed_by_an_opaque_piece_percent": 22, "daylight_through_a_10_nm_film_percent": 17, "absorption_of_a_small_sphere_in_water_um2_per_um3": {"400 to 700 nm": 11, "700 to 1350 nm": 2.2}, "mean_interband_ε2_from_800_to_2500_nm": 90}, "structure": {"cell": {"a": 9.011}, "sites": [["Ba", "4a", 0, 0, 0], ["In", "4c", 0.25, 0.25, 0.25], ["Sn", "16e", 0.6261, 0.6261, 0.6261]], "relaxed_in": "r²SCAN", "starting_structure": "a calculated one from the Alexandria database"}, "ground_state": {"method": "r²SCAN", "program": "dft", "energy_above_hull_meV_per_atom": 143, "magnetic_order": "none"}, "notes_on_the_results": {"notes": ["With the transitions between bands, the lowest plasmon lies at 11.92 eV, where the mean ε₁ rises through zero and ε₂, with the free electrons' part, is 0.19.", "The mean ε₂ of the transitions between bands is already over 1 at 0.3 eV, the lowest energy that is looked at, so no onset is given. A clear window, in which it stays under 1 just above the plasmon, is looked for only where the plasmon lies under 5 eV.", "The absorption of a small sphere of it in water has no strong, clear peak between 0.5 and 5 eV, but rises to 141 μm² per μm³ by 5 eV. The sphere's plasmon needs ε₁ near −3.5 and a small ε₂.", "The remaining notes are on the crystal's structure and ground state.", "Another structure of this formula, one from Alexandria in space group Immm, lies 97 meV per atom below the crystal."]}, "run_times": {"this_property": ["r²SCAN single point with independent-particle optics (6 atoms, 7×7×7 k-mesh, 95 bands, k·p interpolation between the k-points): 19 s on 4 vCPUs (AMD EPYC)."]}}